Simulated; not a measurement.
{"formula": "CsFePO4·6H2O", "space_group": "Imm2", "property": "refractive index and optical absorption", "method": {"name": "r²SCAN+U by independent particles, moved to HSE06's gap, without excitons, local fields, phonons or spin–orbit coupling", "program": "dft", "known_error": "We have no test on magnets, and in our tests on 54 other crystals with direct gaps over 1.2 eV, it missed the refractive index measured below the gap by 3% on average."}, "notes": ["In a magnet one shift for all transitions is crude, and those within an ion's own shell, which colour many such crystals, are missing.", "The onsets share the error of HSE06's gap. In our tests on 44 magnetic insulators of 3d metals, HSE06 missed the measured gap, mostly an edge of absorption, by 0.7 eV on average, and was usually too wide.", "The remaining notes are on the crystal's structure and ground state.", "In our tests on oxides, the gap in r²SCAN with a U missed measured ones by 0.5 eV on average, and was about as often too wide as too narrow.", "r²SCAN+U can choose the wrong magnetic order, or give one to a crystal that really has none.", "With a U, an order of the d orbitals can distort a crystal far more than it really does."], "caution": "The crystal's structure or ground state is in some doubt; see the notes after the results.", "structure": {"cell": {"a": 6.942, "b": 7.243, "c": 10.116}, "sites": [["Cs", "2a", 0, 0, 0], ["Fe", "2b", 0, 0.5, 0.2661], ["H", "4c", 0.3834, 0, 0.4954], ["H", "4d", 0, 0.3842, 0.5258], ["H", "8e", 0.1732, 0.1992, 0.6993], ["H", "8e", 0.215, 0.1833, 0.3159], ["P", "2a", 0, 0, 0.4976], ["O", "2b", 0, 0.5, 0.0518], ["O", "2b", 0, 0.5, 0.4739], ["O", "4c", 0.1814, 0, 0.4088], ["O", "4d", 0, 0.174, 0.5862], ["O", "8e", 0.2268, 0.3032, 0.269]], "relaxed_in": "r²SCAN+U (U = 2.5 eV on Fe)", "starting_structure": "a calculated one from the Materials Project"}, "values": {"refractive_index_at_long_wavelengths": 1.53, "electronic_permittivity": 2.35, "refractive_index_at_589_nm": 1.55, "refractive_index_at_589_nm_by_polarisation": {"along a": 1.54, "along b": 1.55, "along c": 1.55}, "birefringence_at_long_wavelengths": 0.011, "birefringence_at_589_nm": 0.011, "abbe_number": 66, "onset_of_direct_absorption_at_1_per_μm_eV": 6.13, "onset_above_band_gap_eV": 2.42, "onset_of_direct_absorption_at_10_per_μm_eV": 7.38, "direct_absorption_at_589_nm_per_μm": 0, "efficiency_of_an_ideal_solar_cell_0.5_μm_thick_by_direct_absorption_percent": 0.0}, "ground_state": {"method": "r²SCAN+U", "program": "dft", "energy_above_hull_meV_per_atom": 0, "magnetic_order": "ferromagnetic", "kind_of_order_is_decided_in_this_method": false}, "notes_on_the_results": {"notes": ["Every transition is moved up by 0.55 eV, which makes the least direct gap 3.78 eV, as in HSE06. The band gap in HSE06 is 3.72 eV, and without a phonon or the flip of a spin nothing is absorbed between the two.", "The transition across r²SCAN+U's least direct gap, at Γ, is forbidden or nearly so: its Kane energy 2|p|²/m is under 0.01 eV. No transition at that point up to 3.0 eV higher has a mean Kane energy of 1 eV.", "Direct absorption that is under 1 per μm, but can still matter in a thick piece, begins at the least direct gap of 3.78 eV.", "Some polarisation reaches 1 per μm at 6.09 eV, and at 6.31 eV all of them do, a spread of 0.23 eV. By axis, it is first reached at 6.31 eV along a, 6.09 eV along b and 6.18 eV along c.", "Up to 11 eV, the mean ε₂, smoothed, has peaks of 0.93 at 8.2 eV and 1.7 at 9.8 eV.", "The remaining notes are on the crystal's structure and ground state.", "The crystal's relaxation began in space group F-43m with 25 atoms in the primitive cell, and didn't keep that symmetry.", "The lowest calculated mixture of competing phases rests on the fitted energy of Fe, with which that metal's compounds are usually off by 0.1 eV for each of its atoms, and seldom by over 0.3. Alloys and other metal-rich compounds of Fe are left out in r²SCAN+U, and one of them might lower the mixture.", "The magnetic order is undecided, since the lowest states are too close to rank with confidence."]}, "run_times": {"this_property": ["HSE06 single point with band energies (25 atoms, 3×3×3 k-mesh, bands at 5 k-points, spin-polarised): 66 s on 16 vCPUs (AMD EPYC).", "r²SCAN+U single point with independent-particle optics, 2 runs (25 atoms, 144 k-points, spin-polarised): 37 s (1 k-point for the optics, 41 empty bands) and 5.1 min (67 empty bands) on 16 vCPUs (AMD EPYC).", "Together these used 1.8 vCPU-hours."]}}